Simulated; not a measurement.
{"property": "core-level binding energies and their shifts (XPS)", "surface": "bare AlN(10-10)", "species": "GaMe3 (trimethylgallium), adsorbed whole. Its Ga is bonded to 1 N of the surface; 1 of its C is bonded to 1 Al of the surface.", "structure_from": "r²SCAN+rVV10 in our DFT code relaxed it, after a search with a learned potential. It's the lowest structure found in which the adsorbate stays whole, but the search also met a lower product of a reaction. In that functional it lies at -2.10 eV from the clean slab and the free adsorbate.", "series": ["Core levels after adsorption of the compounds MMe3 on bare AlN(10-10), changing the central atom M", "Core levels after adsorption of GaMe3 on the bare nonpolar faces of hexagonal semiconductors, changing the compound", "Core levels after adsorption of GaMe3 on AlN(10-10), changing how the surface is ended"], "slab": "The slab was cut from the bulk crystal, with 4 bilayers and a bare, relaxed back. The lowest 2 are held. Here its cell has 48 Al, 48 N, Ga, 3 C and 9 H in all, on 0.93 nm², which makes 1.08 of the added species per nm².", "definition": "A binding energy is the energy that takes one electron out of that atom's core shell, with the other electrons relaxed and the nuclei held, as in the main line of an X-ray photoelectron spectrum (XPS). It counts from the clean face's vacuum level, with the substrate's own lines held where they are on the clean face, as spectra are aligned in practice. A measured spectrum counts from the sample's Fermi level, and so lies several eV lower, so it's the distances between the lines here, the substrate's included, that compare with one. A shift is this line less the other, so that a positive one is a higher binding energy. Its initial-state part is the change in the depth of the shell's Kohn–Sham level without a hole, and its final-state part is the rest, which is negative where the hole is better screened. Satellites, multiplets and vibrations are left out.", "method": "Plane-wave PAW DFT in VASP 6.6.1, in r²SCAN, HSE06 and PBEsol, all on that one structure, with a cutoff of 450 eV, real-space projectors, Gaussian smearing of 0.05 eV, the Γ point, and the Coulomb kernel cut off across the vacuum. The PAW files are Al_GW, N_GW, Ga_d, C and H. Each energy is the difference of two self-consistent total energies, with and without the hole (ΔSCF). The hole is spherical and has no spin, and the rest of the core is frozen. The runs have no spin. The electron leaves the slab. Our own classical correction turns the thin slab, with a hole in every cell, into a thick solid with one hole. It treats the hole as a charge in a layered dielectric (after Komsa and Pasquarello, Phys. Rev. Lett. 110, 095505, 2013), whose permittivity is the slab's own answer to a field in r²SCAN. With a hole the bands' fillings are held, with few or no empty bands, so VASP's warnings of too few bands and of their order are expected. The energy is minimised until a step gains under 3 meV, or for at most 16 steps (twice, if those still gain over 30), in PBEsol from the ground state's orbitals, and then in each other functional from the last one's. That aims at the state which grows out of the ground state, though where the hole pulls an empty level down, electrons can drift into it. Charges are Bader's, from critic2, and count the hole's own. They're only a rough guide to a shift, since a hole makes its atom's basin swell, and the border between two atoms of one element moves easily. So a species' gain of Bader electrons overstates what the hole draws from the slab, most of all where its atom is bonded to the surface. A bond here is a distance within about 0.4 Å of the sum of two covalent radii.", "scale": "The calculation gives only differences, so each functional is made to match one measured line of each element, which no shift depends on: Ga 2p3/2 at 1116.4 eV from the Fermi level in gallium (as given by the X-Ray Data Booklet), with HSE06 made to match r²SCAN on GaMe3 gas instead; C 1s at 290.84 eV in CH4 gas (as given by Wang and Chong, 2025); Al 2p3/2 at 72.7 eV from the Fermi level in aluminium (as given by Preobrajenski et al., 2021), with HSE06 made to match r²SCAN on AlCl3 gas instead; N 1s at 405.52 eV in NH3 gas (as given by Jana and Herbert, 2023). ", "known_errors": "Our lab check was on OH, water and small molecules on oxides, half of them on TiO₂. r²SCAN missed 14 measured shifts between two lines of one element in one sample by 0.30 eV on average, or 11% of their mean size (HSE06 by 0.31 eV and PBEsol by 0.29 eV), and by 1.1 at most, and had the right sign in 14 of the 14 of 0.2 eV or more. It missed 4 distances between lines of unlike elements by 0.34 eV on average, or 0.16% (HSE06 by 0.26 eV and PBEsol by 0.53 eV), and by 0.5 at most. That met our own marks. It had no case like this one, with such a species on this sort of substrate, so these values' errors may be larger. The scale of Ga and Al is set in a metallic crystal, and carries over to other materials less well. On such scales r²SCAN's binding energies of gases were off from measurements by -0.1 to +0.1 eV for Sn, -1.2 to -0.3 eV for Ti, -1.1 to -0.3 eV for Cr, +0.3 to +0.4 eV for Fe and +0.2 to +0.9 eV for Co (at most 0.3%), and no other element was tested. A distance between such a line and another element's has that error too, and shifts between like compounds should be surer. On the molecules by which we chose the PAW files, r²SCAN's shifts differed on average from those of all-electron PySCF, whose whole core relaxes, by 0.04 eV for Ga (2%; 4 molecules; 0.29 eV in the final-state part alone), 0.05 eV for C (1%; 10 molecules; 0.03 eV in the final-state part alone), 0.15 eV for Al (6%; 6 molecules; 0.09 eV in the final-state part alone) and 0.04 eV for N (1%; 8 molecules; 0.02 eV in the final-state part alone). In tests on a few insulators and semiconductors, a line moved by 0.03 eV on average and 0.16 at most with the holes twice as far apart, at the same coverage (21 holes, in PBEsol); by 0.03 eV on average and 0.10 at most with a thicker slab (9 holes, in PBEsol); by 0.01 eV on average and 0.08 at most with a finer k-mesh (15 holes, in PBEsol); by 0.03 eV on average and 0.13 at most with a cutoff of 600 eV and exact projectors (9 holes, in r²SCAN). Between our thin slabs of one compound, the distance of the substrate's own lines from each other varies by up to about 0.4 eV (0.7 in SrTiO₃). No shift of a surface species from a free molecule was checked against measurements, and such a one also has the error of the face's vacuum level. The lines are for this coverage, and include the field of the species in the other cells. In three PBEsol tests outside metals, a quarter of the coverage moved a line by 0.14 to 0.37 eV, or 14 to 27% of the species' change to the vacuum level. A line also depends on its structure: bonds 0.02 Å shorter moved one molecule's Hf 4f by 0.22 eV.", "doubts_on_the_structure": ["It counts as whole, but has 1 Ga–C bond stretched by over 18%, and so has gone part of the way to a reaction."], "substrate": {"about": "Its own lines are of a hole on one atom near the clean slab's middle, which is only 4 Å under its outermost atoms, moved by their initial-state shifts to the mean of that element's atoms there.", "binding_energy_eV": {"Al 2p3/2": {"r²SCAN": 77.53, "HSE06": 77.4, "PBEsol": 77.48}, "N 1s": {"r²SCAN": 401.11, "HSE06": 401.12, "PBEsol": 401.35}}, "electronic_permittivity_in_the_slab's_middle_in_r²SCAN": 4.4, "change_of_the_vacuum_level_from_the_clean_face's_in_r²SCAN_eV": -0.02}, "lines": [{"line": "Ga 2p3/2", "atom": "Ga1", "which_is": "Ga in GaMe3, bonded to 3 C, and to N of the surface", "atoms_like_it_with_itself": 1, "bond_lengths_ang": {"C": [1.96, 1.97, 2.38], "surface N": [1.97]}, "height_over_the_clean_face's_outermost_heavy_atom_ang": 2.0, "binding_energy_eV": {"r²SCAN": 1121.89, "HSE06": 1121.89, "PBEsol": 1121.76}, "shifts": [{"from": "free GaMe3's Ga bonded to 3 C", "eV": {"r²SCAN": -1.27, "HSE06": -1.27, "PBEsol": -1.31}, "initial-state_part_in_r²SCAN_eV": 0.1, "final-state_part_in_r²SCAN_eV": -1.37}], "in_r²SCAN": {"bader_charge_without_and_with_the_hole_e": [1.36, 1.61], "species'_gain_of_bader_electrons_with_the_hole": 0.24, "correction_for_the_hole's_images_already_included_eV": 3.75}}, {"line": "C 1s", "atom": "C2", "which_is": "C in GaMe3, bonded to 3 H and Ga, and to Al of the surface", "atoms_like_it_with_itself": 1, "bond_lengths_ang": {"H": [1.09, 1.1, 1.1], "Ga": [2.38], "surface Al": [2.06]}, "height_over_the_clean_face's_outermost_heavy_atom_ang": 2.1, "binding_energy_eV": {"r²SCAN": 288.61, "HSE06": 288.62, "PBEsol": 288.7}, "shifts": [{"from": "free GaMe3's C bonded to 3 H and Ga", "eV": {"r²SCAN": -0.97, "HSE06": -0.97, "PBEsol": -0.98}, "initial-state_part_in_r²SCAN_eV": 0.47, "final-state_part_in_r²SCAN_eV": -1.44}], "in_r²SCAN": {"bader_charge_without_and_with_the_hole_e": [-0.74, -1.38], "species'_gain_of_bader_electrons_with_the_hole": 0.18, "correction_for_the_hole's_images_already_included_eV": 3.73}}, {"line": "C 1s", "atom": "C3", "which_is": "C in GaMe3, bonded to 3 H and Ga", "atoms_like_it_with_itself": 2, "bond_lengths_ang": {"H": [1.09, 1.09, 1.09], "Ga": [1.96]}, "height_over_the_clean_face's_outermost_heavy_atom_ang": 2.8, "binding_energy_eV": {"r²SCAN": 288.43, "HSE06": 288.43, "PBEsol": 288.5}, "shifts": [{"from": "free GaMe3's C bonded to 3 H and Ga", "eV": {"r²SCAN": -1.15, "HSE06": -1.17, "PBEsol": -1.18}, "initial-state_part_in_r²SCAN_eV": 0.12, "final-state_part_in_r²SCAN_eV": -1.27}], "in_r²SCAN": {"bader_charge_without_and_with_the_hole_e": [-0.34, -1.21], "species'_gain_of_bader_electrons_with_the_hole": 0.15, "correction_for_the_hole's_images_already_included_eV": 3.89}}, {"line": "Al 2p3/2", "atom": "Al4", "which_is": "surface Al bonded to 3 N, and to C of the species", "atoms_like_it_with_itself": 1, "bond_lengths_ang": {"N": [1.82, 1.91, 1.93], "species C": [2.06]}, "height_over_the_clean_face's_outermost_heavy_atom_ang": 0.1, "binding_energy_eV": {"r²SCAN": 77.56, "HSE06": 77.45, "PBEsol": 77.5}, "shifts": [{"from": "the substrate's own line", "eV": {"r²SCAN": 0.03, "HSE06": 0.05, "PBEsol": 0.02}, "initial-state_part_in_r²SCAN_eV": -0.05, "final-state_part_in_r²SCAN_eV": 0.08}], "in_r²SCAN": {"bader_charge_without_and_with_the_hole_e": [2.38, 2.59], "correction_for_the_hole's_images_already_included_eV": 3.42}}, {"line": "N 1s", "atom": "N5", "which_is": "surface N bonded to 3 Al, and to Ga of the species", "atoms_like_it_with_itself": 1, "bond_lengths_ang": {"Al": [1.82, 1.9, 1.92], "species Ga": [1.97]}, "height_over_the_clean_face's_outermost_heavy_atom_ang": 0.1, "binding_energy_eV": {"r²SCAN": 401.54, "HSE06": 401.59, "PBEsol": 401.76}, "shifts": [{"from": "the substrate's own line", "eV": {"r²SCAN": 0.43, "HSE06": 0.47, "PBEsol": 0.4}, "initial-state_part_in_r²SCAN_eV": 0.47, "final-state_part_in_r²SCAN_eV": -0.04}], "in_r²SCAN": {"bader_charge_without_and_with_the_hole_e": [-2.21, -1.68], "correction_for_the_hole's_images_already_included_eV": 3.46}}], "agreement_of_the_functionals": {"shifts_whose_sign_they_agree_on": 4, "shifts_whose_sign_they_disagree_on": 0, "other_shifts_within_0.1_eV_of_zero_in_one_or_more": 1, "their_mean_span": "0.03 eV, or 4% of the shifts' mean size"}, "clean_face's_top_atoms'_binding_energies_in_r²SCAN_eV": ["N bonded to 3 Al, 0.0 Å deep: 400.17", "Al bonded to 3 N, 0.2 Å deep: 78.31", "Al bonded to 4 N, 0.8 Å deep: 77.14", "N bonded to 4 Al, 0.8 Å deep: 401.69"], "structure": {"about": "In Å, with z along the outward normal. The atoms with lines are numbered, and the rest of the species and the slab's nearest atoms follow.", "cell_ang": [[10.556, 0.0, 0.0], [-4.685, 8.773, 0.0], [0.0, 0.0, 23.0]], "atoms": ["Ga1 0.00 0.00 0.00", "C2 -0.64 2.29 0.13", "C3 -1.66 -0.58 0.86", "Al4 -1.13 2.44 -1.86", "N5 0.34 -0.42 -1.90", "C 1.71 -0.17 0.96", "H 2.14 -1.17 0.79", "H 1.59 -0.07 2.04", "H 2.44 0.56 0.61", "H -0.34 3.34 0.05", "H -1.59 2.30 0.68", "H 0.11 1.93 0.85", "H -2.56 -0.29 0.31", "H -1.70 -1.66 0.97", "H -1.70 -0.13 1.86", "Al 1.20 -2.00 -2.19", "N -2.01 4.02 -1.99", "Al -1.34 -0.60 -2.77", "N 0.53 2.52 -2.81", "Al 1.45 0.89 -2.76", "N -2.17 1.09 -2.76", "N 3.08 1.06 -1.97", "N -2.38 -1.87 -2.00", "Al -0.91 5.22 -2.75", "Al -3.62 3.77 -2.75", "Al 1.55 3.90 -2.19", "N 0.14 -3.32 -2.83", "N 2.89 -1.85 -2.83", "Al -3.89 1.00 -2.16", "N -1.02 -1.10 -4.60", "N 1.69 0.34 -4.60", "N 0.74 5.45 -1.98", "Al 0.23 3.07 -4.62", "Al -2.47 1.63 -4.60", "Al 3.92 -0.47 -2.17", "Al -1.57 -3.42 -2.19"]}, "run_times": ["the ground state of a slab in VASP, in PBEsol and then r²SCAN and then HSE06, with its answer to a field (109 atoms): 848 s on 16 vCPUs (AMD EPYC).", "a core hole of a slab in VASP, in PBEsol and then r²SCAN and then HSE06, 5 runs (109 atoms): 311 to 402 s each on 16 vCPUs (AMD EPYC)."]}